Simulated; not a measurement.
{"formula": "LaSbO4", "space_group": "P2_1/c", "property": "point defect", "of": {"defect": "interstitial La"}, "method": {"name": "HSE06 supercell at one k-point, with the atoms held where r²SCAN left them after a search in PBEsol, and corrected for its size", "program": "VASP 6.6.1, with our DFT code for the band gap and the permittivities, and pydefect 0.10.1 for the correction", "known_error": "This sort of defect wasn't checked systematically, but donors' levels deeper than 0.1 eV were 0.3 eV from measured ones on average, and anion vacancies' 0.5 eV."}, "notes": ["Charges from +3 to +1 were calculated, in a supercell of 96 atoms whose images lie 10.8 Å apart. There, at one mean-value k-point, away from Γ, VASP relaxed eight defect structures with PBEsol, and then, with r²SCAN, the best at each charge that the defect held. A relaxation stops, often at its first step in the second functional, once it is predicted to gain under 4 meV more in the first or 8 meV in the second, and that gain is counted. One that runs out of steps may have up to 50 meV left. The size correction (after Kumagai and Oba) uses a static permittivity of 12.4 to 18.3 by axis.", "Where La has a partly filled d or f shell, its levels are less sure, since its structures and spins come from semilocal functionals, and a hybrid too can misplace such a shell.", "Only its likeliest places were calculated, so a lower one may have been missed. Only the nearest neighbours are listed, so longer bonds may be left out.", "The remaining notes are on the crystal's structure and ground state.", "The gap in r²SCAN is typically 20 to 30% too narrow, by our tests."], "caution": "Some of these results are doubtful; see the notes after them.", "structure": {"cell": {"a": 5.421, "b": 5.095, "c": 13.672, "beta": 109.52}, "sites": [["La", "4e", 0.1553, 0.1994, 0.1638], ["Sb", "4e", 0.4189, 0.2485, 0.4306], ["O", "4e", 0.0877, 0.1244, 0.333], ["O", "4e", 0.2563, 0.5638, 0.4722], ["O", "4e", 0.3632, 0.0714, 0.5552], ["O", "4e", 0.4948, 0.1045, 0.8136]], "relaxed_in": "r²SCAN", "starting_structure": "a calculated one from the Materials Project"}, "values": {"host_band_gap_eV": 4.96, "stable_charges": [3, 1, 0], "further_charges_may_be_stable": true, "transition_levels": [{"charges": "+3/+1", "above_valence_band_eV": 3.57, "below_conduction_band_eV": 1.39}, {"charges": "+1/0", "above_valence_band_eV": null, "below_conduction_band_eV": null}]}, "ground_state": {"method": "r²SCAN", "program": "our DFT code", "energy_above_hull_meV_per_atom": 0, "magnetic_order": "none"}, "notes_on_the_results": {"notes": ["VASP then ran HSE06 on three of the defect's structures and on the perfect cell, with the atoms held. Those are the states that were stable in r²SCAN or might become so, with any other spin that lay lowest in PBEsol but that neither of the two could hold, and the hybrid hasn't tested any other charge. The valence-band top is the perfect cell's highest level, moved by r²SCAN's step from its k-point to the true top, and the gap of 5.0 eV is HSE06's by our DFT code. These values leave out spin–orbit coupling, which hardly changes the ground state's gap.", "As the Fermi level rises through the gap, the defect's charge goes from +3 to +1, then 0. (+3/+1) lies 3.57 eV above the valence-band top and 1.39 eV below the conduction-band bottom. It takes more than one electron at once (negative U), and there the charge +2 lies 0.42 eV higher. (+1/0) isn't settled: at a charge of 0, its electron might trap itself in so polar a crystal, and no distortion that would trap it was calculated. It isn't known whether the defect can turn negative.", "Counting from the valence-band top, the study from r²SCAN's energies, in the same gap, has (+3/+2) at 3.36 eV; (+2/+1) unsettled at 3.78 eV; (+1/0) not settled. That study's energy at a charge of +2 isn't plain r²SCAN's, whose self-interaction tends to spread a carrier. The trapped electron's energy is taken from its orbital, as calculated in the same structure without that carrier. Not all of that study's levels are settled.", "At a charge of +3, it has 5 O at 2.20 to 2.63 Å, and one La atom has moved 0.8 Å away from it. At a charge of +1, it has 5 O at 2.21 to 2.59 Å, and one La atom has moved 0.8 Å away from it.", "With self-interaction taken out, the study in r²SCAN traps an electron 1.60 eV from the conduction-band bottom, at a charge of +2. Methods can differ by half an eV or more on such a carrier, even on one structure.", "HSE06 often makes so wide a gap too narrow, by a few tenths of an eV or, in the widest, by over 2 eV, so levels may lie further from one edge or both than is given, and one just inside the true gap may be missed.", "The remaining notes are on the crystal's structure and ground state.", "Only estimates put some other structures of this formula higher, so one may still be lower. They rest partly on a stored DFT result in ABINIT's r²SCAN, shifted by a fit to the scale of our DFT code's r²SCAN, and partly on a structure that a learned potential relaxed, and DFT didn't."]}, "run_times": {"this_property": ["Our DFT code, r²SCAN single point (24 atoms, 32 k-points): 17 s on 4 vCPUs (AMD EPYC).", "Our DFT code, HSE06 single point (24 atoms, 18 k-points): 1.7 min on 16 vCPUs (AMD EPYC).", "Our DFT code, r²SCAN single point with band energies (24 atoms, 60 k-points, bands at 4 k-points): 11 s on 16 vCPUs (AMD EPYC).", "Our DFT code, r²SCAN DFPT Γ-point phonons, permittivity and Born charges with their ground state (24 atoms, 32 k-points, further k-points of its own for the field's response): 80 s on 16 vCPUs (AMD EPYC).", "pydefect, finite-size charge corrections, 20 runs: 2 to 4 s each on 4 vCPUs, summing to 58 s.", "Its runs, timed or not, include those on the perfect crystal, and the semilocal search for the defect's structures."]}}